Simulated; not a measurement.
{"formula": "KSmP4O12", "space_group": "C2/c", "property": "elastic stiffness", "method": {"name": "r²SCAN, from the stresses under strains of about 1% with the atoms relaxed, at 0 K", "program": "our DFT code", "known_error": "In our tests of r²SCAN on semiconductors and insulators without moments, the bulk modulus was typically 6% from the measured one (167 crystals), and the shear modulus 4%, mostly too high (57)."}, "notes": ["The constants are the independent ones, in Voigt's notation, with x along a and y in the plane of a and b.", "The first three moduli are a polycrystal's, as Hill's means of Reuss's and Voigt's bounds, and they give the sound speeds and the Debye temperature. The hydrostatic bulk modulus is a single crystal's, in the limit of zero pressure. The minimum conductivity is Cahill's estimate of what vibrations alone would carry in the same solid fully disordered, at high temperature, and isn't the crystal's.", "An elastically stable crystal can still have unstable vibrations.", "With 4f held in the core, any softening from those electrons' order or their response to a strain is left out. In our tests on 19 such crystals of trivalent lanthanides, eight of them elements, the bulk modulus was typically 4% from the measured one.", "The remaining notes are on the crystal's structure and ground state.", "Sm is calculated as trivalent, with its 4f electrons held in the core, so their moment and levels are left out. Its PAW file is pslibrary's, regenerated with an added f projector that was set by agreement with VASP.", "Sm's empty 4f level may really lie below the conduction band, and narrow the gap.", "The gap in r²SCAN is usually too narrow, unless a real 4f level lies inside it."], "values": {"bulk_modulus_GPa": 34.3, "shear_modulus_GPa": 29.6, "young_modulus_GPa": 68.9, "poisson_ratio": 0.16, "elastically_stable": true, "elastic_constants_GPa": {"C11": 87.4, "C12": 1.0, "C13": 13.7, "C22": 59.1, "C23": 23.9, "C33": 96.5, "C44": 30.3, "C55": 30.5, "C66": 25.6, "C15": -2.3, "C25": 4.1, "C35": -0.9, "C46": 8.0}, "density_g_per_cm3": 3.48, "hydrostatic_bulk_modulus_GPa": 32.9, "bulk_modulus_bounds_GPa": [32.9, 35.6], "shear_modulus_bounds_GPa": [28.3, 30.9], "universal_anisotropy_index": 0.54, "bulk_over_shear_modulus": 1.16, "young_moduli_along_x_y_z_GPa": [85.2, 52.5, 84.7], "linear_compressibilities_along_x_y_z_per_TPa": [10.4, 14.7, 5.23], "longitudinal_sound_speed_km_per_s": 4.6, "transverse_sound_speed_km_per_s": 2.92, "mean_sound_speed_km_per_s": 3.21, "debye_temperature_K": 402, "minimum_lattice_thermal_conductivity_W_per_m_K": 1.0}, "structure": {"cell": {"a": 7.866, "b": 12.402, "c": 10.566, "beta": 110.7}, "sites": [["K", "4e", 0, 0.1838, 0.25], ["Sm", "4e", 0, 0.8804, 0.25], ["P", "8f", 0.0422, 0.3287, 0.9996], ["P", "8f", 0.2172, 0.4772, 0.4402], ["O", "8f", 0.0595, 0.2437, 0.5974], ["O", "8f", 0.0691, 0.4278, 0.9132], ["O", "8f", 0.0932, 0.3728, 0.4281], ["O", "8f", 0.151, 0.0135, 0.4184], ["O", "8f", 0.2112, 0.2988, 0.1133], ["O", "8f", 0.2192, 0.0259, 0.6757]], "relaxed_in": "r²SCAN", "starting_structure": "a measured one from the Crystallography Open Database"}, "ground_state": {"method": "r²SCAN", "program": "our DFT code", "energy_above_hull_meV_per_atom": 0, "magnetic_order_without_4f_moments": "none"}, "run_times": {"this_property": ["Our DFT code, r²SCAN relaxation in a fixed cell for the elastic constants, 9 runs (36 atoms, 45 k-points): from 26 s (6 steps) to 51 s (7 steps) on 16 vCPUs (AMD EPYC), summing to 5.4 min."]}}